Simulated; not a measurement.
{"material": "AlN with Mg on 16.7% of the cation sites and Ti on 16.7% of the cation sites, stress-free", "series": ["AlN with n Mg on cation sites and n Ti on cation sites, in a cell of 48 formula units, stress-free: the number n changes", "AlN with 8 X on cation sites and 8 Ti on cation sites, in a cell of 48 formula units, stress-free: the element X changes", "AlN with 8 Mg on cation sites and 8 X on cation sites, in a cell of 48 formula units, stress-free: the element X changes"], "method": "Plane-wave PAW DFT in our DFT code, with static nuclei, in a neutral periodic cell of 48 formula units, Al32Mg8Ti8N48. Structures were searched with the learned potential PET-MAD, which also proposed the steps, and relaxed on r²SCAN+rVV10's forces at the k-point (¼, ¼, ¼). Values in r²SCAN, PBEsol and LDA are each relaxed again in that functional, on its own lattice, and HSE06's are single points on the r²SCAN+rVV10 structures. Energies, gaps and charges are taken on four k-points that include Γ, after a search for lower electronic states, which also tries spin in the main method, and in the others if the gap is narrow. A gap is between the last filled and the first empty level there, a defect's included. The smooth cutoff is centred at 570 eV, or 510 eV in HSE06. The cell's size and c/a are free, and it keeps its hexagonal or cubic shape. The cations are in one fixed quasi-random arrangement. Coordinations are Hoppe's effective ones, with their weighted bond lengths. The layered structure is the wurtzite's own cell, relaxed with each column's mean buckling held at zero, so it needn't be a minimum. Rock salt and zinc blende have a quasi-random arrangement of their own. Two cells' levels are lined up by the mean electrostatic potential at their N atoms. There is no vibrational, surface or interface energy.", "known_errors": ["The checks against measurements give mean differences, for r²SCAN+rVV10 unless another method is named. Our marks were set beforehand. A value's is in brackets, and changes between compositions or stresses have to be within 50% of their size, with 80% going the right way.", "The lattice constant a, against AlScN and GaScN films: 0.8% off on 13 values (mark 1%); the changes are 31% off; 9 of 9 go the right way. This met our marks.", "The ratio c/a, against AlScN, AlBN, GaScN and ZnMgO films: 0.9% off on 20 values (mark 1.5%); the changes are 33% off; 12 of 12 go the right way. This met our marks.", "The HSE06 gap, against AlScN, AlBN, AlYN and ZnMgO films: 12% off on 13 values (mark 10%); the changes are 39% off; 7 of 8 go the right way. This missed our marks.", "The dopant's share past which rock salt is lower than wurtzite, against where it first appears in films: 33% off on 4 values (mark 25%). This missed our marks. It's 49% against 35 to 40% in AlScN, 37% against 58% in ZnMgO, and 19% against 30% in AlCrN.", "Other dopants weren't checked, nor the effects of vacancies or strain.", "VASP's r²SCAN+rVV10 differs by 1% on 7 energies (of 339 meV per formula unit on average).", "In undoped crystals, on 33 energies (of 350 meV per formula unit on average), the differences from the RPA are 3% for r²SCAN+rVV10, 5% for r²SCAN, 9% for PBEsol, 6% for LDA and 4% for HSE06.", "A doped cell's stress-free phases are searched twice, the second time harder. So a lower form may remain.", "Another quasi-random arrangement of the dopants changed 36 energies between phases by 5% on average, and 27 meV per formula unit at most."], "energy_over_the_wurtzite_phase_meV_per_formula_unit": {"layered hexagonal (held flat)": {"r²SCAN+rVV10": 72.9, "r²SCAN": 84.5, "PBEsol": 45.2, "LDA": 32.4, "HSE06": 77.3, "methods_agree_on_the_sign": "yes"}, "rock salt": {"r²SCAN+rVV10": 94.1, "r²SCAN": 139.1, "PBEsol": 24.6, "LDA": -3.0, "HSE06": 103.3, "methods_agree_on_the_sign": "no"}, "zinc blende": {"r²SCAN+rVV10": 48.0, "r²SCAN": 48.0, "PBEsol": 44.1, "LDA": 45.1, "HSE06": 51.6, "methods_agree_on_the_sign": "yes"}}, "lowest_of_these": {"r²SCAN+rVV10": "wurtzite", "r²SCAN": "wurtzite", "PBEsol": "wurtzite", "LDA": "rock salt", "HSE06": "wurtzite"}, "changes": {"from": "AlN, stress-free", "the layered hexagonal (held flat) phase's energy over the wurtzite phase's, in meV per formula unit": {"r²SCAN+rVV10": -144.5, "r²SCAN": -142.9, "PBEsol": -139.5, "LDA": -148.8, "HSE06": -138.6, "methods_agree_on_the_sign": "yes"}, "the rock salt phase's energy over the wurtzite phase's, in meV per formula unit": {"r²SCAN+rVV10": -206.8, "r²SCAN": -203.1, "PBEsol": -184.1, "LDA": -197.0, "HSE06": -187.1, "methods_agree_on_the_sign": "yes"}, "the zinc blende phase's energy over the wurtzite phase's, in meV per formula unit": {"r²SCAN+rVV10": 0.1, "r²SCAN": -0.3, "PBEsol": -0.4, "LDA": 0.0, "HSE06": -0.7, "methods_agree_on_the_sign": "too close to tell"}, "the wurtzite phase's gap, in eV": {"r²SCAN+rVV10": -3.07, "r²SCAN": -3.08, "PBEsol": -2.55, "LDA": -2.88, "HSE06": -2.89, "methods_agree_on_the_sign": "yes"}, "the wurtzite phase's last filled and first empty levels, in eV": {"HSE06": [0.94, -1.95]}}, "phases": {"wurtzite": {"search": "PET-MAD relaxed 51 starts, of which 51 kept this phase, and r²SCAN+rVV10 refined 2.", "r²SCAN+rVV10": {"a_A": 3.186, "c_A": 5.005, "c_over_a": 1.571, "mean_u": 0.3866, "least_and_most_buckling_of_a_column_A": [0.42, 0.65], "volume_per_cation_site_A3": 21.99, "by_element": {"Al": {"coordination": 3.9, "bond_A": 1.894, "bader_charge_e": 2.5}, "Mg": {"coordination": 3.9, "bond_A": 2.049, "bader_charge_e": 1.7}, "Ti": {"coordination": 3.9, "bond_A": 1.919, "bader_charge_e": 2.04}, "N": {"coordination": 3.8, "bond_A": 1.915, "bader_charge_e": -2.29}}}, "r²SCAN": {"a_A": 3.189, "c_A": 5.016}, "PBEsol": {"a_A": 3.193, "c_A": 5.006}, "LDA": {"a_A": 3.168, "c_A": 4.959}, "gap_eV": {"r²SCAN+rVV10": 1.82, "r²SCAN": 1.82, "PBEsol": 1.56, "LDA": 1.54, "HSE06": 2.74}}, "layered hexagonal (held flat)": {"r²SCAN+rVV10": {"a_A": 3.365, "c_A": 4.184, "c_over_a": 1.243, "mean_u": 0.5, "least_and_most_buckling_of_a_column_A": [0.0, 0.0], "volume_per_cation_site_A3": 20.52, "by_element": {"Al": {"coordination": 4.6, "bond_A": 1.957, "bader_charge_e": 2.52}, "Mg": {"coordination": 4.9, "bond_A": 2.077, "bader_charge_e": 1.71}, "Ti": {"coordination": 4.7, "bond_A": 1.98, "bader_charge_e": 2.06}, "N": {"coordination": 4.6, "bond_A": 1.977, "bader_charge_e": -2.31}}}, "r²SCAN": {"a_A": 3.37, "c_A": 4.191}, "PBEsol": {"a_A": 3.374, "c_A": 4.183}, "LDA": {"a_A": 3.348, "c_A": 4.142}, "gap_eV": {"r²SCAN+rVV10": 0.84, "r²SCAN": 0.86, "PBEsol": 0.59, "LDA": 0.55, "HSE06": 1.68}, "last_filled_and_first_empty_levels'_shifts_from_the_wurtzite_phase_eV": {"HSE06": [0.52, -0.53]}}, "rock salt": {"search": "PET-MAD relaxed 51 starts, of which 51 kept this phase, and r²SCAN+rVV10 refined 2.", "r²SCAN+rVV10": {"a_A": 4.117, "volume_per_cation_site_A3": 17.44, "by_element": {"Al": {"coordination": 5.9, "bond_A": 2.039, "bader_charge_e": 2.54}, "Ti": {"coordination": 5.8, "bond_A": 2.052, "bader_charge_e": 2.1}, "Mg": {"coordination": 5.9, "bond_A": 2.118, "bader_charge_e": 1.71}, "N": {"coordination": 5.9, "bond_A": 2.053, "bader_charge_e": -2.33}}}, "r²SCAN": {"a_A": 4.122}, "PBEsol": {"a_A": 4.122}, "LDA": {"a_A": 4.086}, "gap_eV": {"r²SCAN+rVV10": 1.3, "r²SCAN": 1.32, "PBEsol": 0.97, "LDA": 0.93, "HSE06": 2.1}, "last_filled_and_first_empty_levels'_shifts_from_the_wurtzite_phase_eV": {"HSE06": [0.23, -0.41]}}, "zinc blende": {"search": "PET-MAD relaxed 51 starts, of which 51 kept this phase, and r²SCAN+rVV10 refined 2.", "r²SCAN+rVV10": {"a_A": 4.454, "volume_per_cation_site_A3": 22.09, "by_element": {"Al": {"coordination": 3.9, "bond_A": 1.897, "bader_charge_e": 2.49}, "Ti": {"coordination": 4.0, "bond_A": 1.919, "bader_charge_e": 2.02}, "Mg": {"coordination": 3.9, "bond_A": 2.051, "bader_charge_e": 1.69}, "N": {"coordination": 3.9, "bond_A": 1.918, "bader_charge_e": -2.28}}}, "r²SCAN": {"a_A": 4.46}, "PBEsol": {"a_A": 4.461}, "LDA": {"a_A": 4.425}, "gap_eV": {"r²SCAN+rVV10": 2.15, "r²SCAN": 2.17, "PBEsol": 1.83, "LDA": 1.82, "HSE06": 2.94}, "last_filled_and_first_empty_levels'_shifts_from_the_wurtzite_phase_eV": {"HSE06": [-0.33, -0.12]}}}, "r²SCAN+rVV10_structure_of_the_wurtzite_phase": {"cell_A": [[9.557, 0.0, 0.0], [0.0, 11.035, 0.0], [0.0, 0.0, 10.011]], "fractional_positions": {"Al": "0.9956 0.0026 0.9995; 0.1666 0.2453 0.0033; 0.0036 0.1624 0.2514; 0.9953 0.0030 0.5038; 0.1649 0.2491 0.5044; 0.9997 0.1678 0.7503; 0.1634 0.4126 0.7463; 0.9937 0.6698 0.2559; 0.1641 0.9243 0.2515; 0.9979 0.4982 0.5088; 0.9935 0.6674 0.7446; 0.1645 0.9213 0.7485; 0.3300 0.1646 0.2540; 0.5019 0.4104 0.2535; 0.5023 0.2463 0.5047; 0.3348 0.4987 0.0038; 0.5046 0.7500 0.9934; 0.5036 0.9246 0.2558; 0.5091 0.7558 0.5042; 0.5018 0.9136 0.7510; 0.8347 0.2453 0.9963; 0.6661 0.1619 0.2540; 0.6680 0.9995 0.5025; 0.8335 0.2446 0.5034; 0.6670 0.1654 0.7464; 0.8312 0.4141 0.7472; 0.6631 0.4988 0.9956; 0.8317 0.9229 0.2550; 0.6697 0.4995 0.5054; 0.8313 0.7552 0.5046; 0.6693 0.6669 0.7514; 0.8349 0.9213 0.7525", "Mg": "0.1668 0.4106 0.2492; 0.3387 0.9977 0.9961; 0.3373 0.0015 0.4991; 0.3345 0.1629 0.7439; 0.5036 0.4148 0.7454; 0.3363 0.6721 0.7497; 0.6677 0.9986 0.9963; 0.8276 0.7568 0.9940", "Ti": "0.9992 0.4986 0.9922; 0.1626 0.7534 0.9984; 0.1622 0.7537 0.4997; 0.4999 0.2508 0.9973; 0.3362 0.6689 0.2397; 0.3312 0.4963 0.4998; 0.8347 0.4121 0.2483; 0.6702 0.6678 0.2478", "N": "0.9979 0.9998 0.1923; 0.1641 0.2379 0.1896; 0.9986 0.1667 0.4409; 0.1599 0.4190 0.4524; 0.0003 0.0043 0.6908; 0.1532 0.2545 0.6905; 0.0011 0.1691 0.9422; 0.1694 0.4158 0.9453; 0.9903 0.5089 0.1866; 0.1583 0.7521 0.1977; 0.9935 0.6625 0.4453; 0.1492 0.9121 0.4392; 0.9970 0.5002 0.6987; 0.1511 0.7551 0.6871; 0.0055 0.6606 0.9353; 0.1544 0.9122 0.9411; 0.3333 0.9976 0.2095; 0.5020 0.2481 0.1969; 0.3321 0.1828 0.4410; 0.5078 0.4167 0.4429; 0.3326 0.9834 0.7012; 0.5127 0.2442 0.6860; 0.3340 0.1782 0.9513; 0.4972 0.4208 0.9549; 0.3459 0.5031 0.1968; 0.5044 0.7542 0.1921; 0.3388 0.6711 0.4372; 0.5153 0.9106 0.4400; 0.3204 0.4970 0.6829; 0.5151 0.7501 0.6868; 0.3314 0.6658 0.9649; 0.5037 0.9024 0.9360; 0.6685 0.0015 0.2029; 0.8345 0.2469 0.1907; 0.6699 0.1668 0.4418; 0.8354 0.4146 0.4411; 0.6699 0.0003 0.6919; 0.8348 0.2504 0.6921; 0.6696 0.1780 0.9370; 0.8300 0.4139 0.9433; 0.6669 0.4950 0.1923; 0.8332 0.7538 0.2055; 0.6706 0.6640 0.4393; 0.8350 0.9175 0.4456; 0.6817 0.5065 0.6889; 0.8333 0.7524 0.6937; 0.6580 0.6569 0.9424; 0.8455 0.9248 0.9346"}}, "run_times": ["one phase's search with PET-MAD, and its r²SCAN+rVV10 relaxations in our DFT code, 6 runs (96 atoms): 89 to 246 s each on 8 vCPUs (AMD EPYC).", "one route's r²SCAN+rVV10 relaxations and elastic bands in our DFT code, with starts and steps from PET-MAD (96 atoms): 577 s on 8 vCPUs (AMD EPYC).", "r²SCAN+rVV10 single points in our DFT code, with a search for lower electronic states and Bader charges (96 atoms): 493 s on 16 vCPUs (AMD EPYC).", "the phases, bands and saddle relaxed again in r²SCAN, in our DFT code, with steps from PET-MAD (96 atoms): 535 s on 8 vCPUs (AMD EPYC).", "r²SCAN single points in our DFT code, with a search for lower electronic states (96 atoms): 304 s on 16 vCPUs (AMD EPYC).", "the phases, bands and saddle relaxed again in PBEsol, in our DFT code, with steps from PET-MAD (96 atoms): 466 s on 8 vCPUs (AMD EPYC).", "PBEsol single points in our DFT code, with a search for lower electronic states (96 atoms): 105 s on 16 vCPUs (Intel Xeon).", "the phases, bands and saddle relaxed again in LDA, in our DFT code, with steps from PET-MAD (96 atoms): 504 s on 8 vCPUs (AMD EPYC).", "LDA single points in our DFT code, with a search for lower electronic states (96 atoms): 74 s on 16 vCPUs (AMD EPYC).", "HSE06 single points in our DFT code, with a search for lower electronic states (96 atoms): 83 s on one H200."]}